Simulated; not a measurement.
{"formula": "GdIr2Si2", "space_group": "P4/nmm", "property": "Mössbauer parameters", "of": {"nucleus": "155Gd"}, "method": {"name": "r²SCAN", "program": "dft", "known_error": "In our tests its isomer shifts missed 17 measured ones by 0.02 mm/s on average, of a range of 0.7."}, "notes": ["The parameters are for atoms at rest. Velocities are for the γ ray of 86.5 keV. The coupling is eQVzz, for the ground level's tabulated quadrupole moment Q of +1270 mb (Stone, IAEA, INDC(NDS)-0833, 2021).", "The isomer shift is against a source in SmPd₃, from the density at the nucleus by a straight line that is fitted to the measured shifts of 17 sites. Thirteen of those sites are in closely related silicides, and none is in an oxide. In our tests on three metals, Vzz was 0.4 to 1.6 times the measured one.", "Spin–orbit coupling is left out, which can move the gradients at and beside Gd and Ir. In our tests it moved some heavy elements' by next to nothing, and Bi's in Bi₂Se₃ by over half.", "The gradients are those of the magnetic state, whose order, uneven filling of the orbitals or slight distortion can give a site a gradient or an asymmetry that the structure's symmetry forbids.", "The remaining notes are on the crystal's structure and ground state.", "r²SCAN can choose the wrong magnetic order in a metal."], "caution": "The crystal's structure or ground state is in some doubt; see the notes after the results.", "values": {"sites": {"Gd": {"isomer_shift_mm_per_s": 0.54, "quadrupole_coupling_mm_per_s": 3.33, "Vzz_1e21_V_per_m2": 7.57, "asymmetry": 0, "Vzz_axis": "along c"}}}, "structure": {"origin_choice": 2, "cell": {"a": 4.126, "c": 9.828}, "sites": [["Gd", "2c", 0.25, 0.25, 0.2547], ["Ir", "2a", 0.75, 0.25, 0], ["Ir", "2c", 0.25, 0.25, 0.6281], ["Si", "2b", 0.75, 0.25, 0.5], ["Si", "2c", 0.25, 0.25, 0.87]], "relaxed_in": "r²SCAN", "starting_structure": "a calculated one from the Open Quantum Materials Database"}, "ground_state": {"method": "r²SCAN", "program": "dft", "energy_above_hull_meV_per_atom": 32, "magnetic_order": "antiferromagnetic"}, "notes_on_the_results": {"notes": ["No hyperfine field is given, since in our tests at Eu and Gd its contact part was 3 to 8 times the whole measured field.", "The remaining notes are on the crystal's structure and ground state.", "The crystal lies 32 meV per atom above another structure of this formula, one from the Materials Project in space group I4/mmm."]}, "run_times": {"this_property": ["r²SCAN single point with electric field gradients, 2 runs (10 atoms, spin-polarised): 49 s (1,152 k-points) and 69 s (2,352 k-points) on 16 vCPUs (AMD EPYC)."]}}